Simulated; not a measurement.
{"series": "dissociative adsorption, as the crystal changes (reaction: SnCl₄(g) → SnCl₃* + Cl*; face: (001)-2×1; cover of the other sites: none; site: whichever two nearby dimer atoms give the lowest path)", "what_changes": "the crystal", "about": "These values are gathered from the members' own records, and the series may have further members that aren't given here. A pair of members is compared in the methods that have both. The methods disagree on it if two put it in opposite orders, each by more than any stated margin, and it's otherwise too close to tell if one is within that margin. Signs are counted likewise. A percentage is null where the mean size is within the margin. Agreement between methods doesn't show that they're right.", "quantities": [{"quantity": "the largest rise on the whole way from the reactants to the products, any desorption included, in eV", "methods_and_checks": ["Plane-wave PAW DFT on slabs in the DFT code, with no zero-point terms. A learned potential proposed the structures, r²SCAN+rVV10 converged them, and any other method is a single point on those. This sort of step missed our check against measurements. Against 3 measured activation energies of hydrides' and HCl's sticking on Si(001) and Ge(001), with zero-point terms added and the lowest of our mechanisms for each, r²SCAN+rVV10 was off by 0.33 eV on average (98% of their mean size), and too low in each. On the same structures the error was 0.26 eV (77%) in HSE06-D3(BJ), 0.21 eV (62%) in rev-vdW-DF2, 0.19 eV (57%) in RPBE. An apparent activation energy of sticking is only a rough measure of the saddle's energy from the gas. RPBE has no dispersion term, so can put a state that dispersion binds, as it does a large adsorbed molecule, far too high. The methods' agreement is therefore also counted without it."], "members": [{"member": "Ge, at whichever two nearby dimer atoms give the lowest path (bare Ge and bare Ge)", "note": "No saddle was found.", "r²SCAN+rVV10": 0.0}, {"member": "Si, at whichever two nearby dimer atoms give the lowest path (bare Si and bare Si)", "note": "No saddle was found.", "r²SCAN+rVV10": 0.0}]}, {"quantity": "the reaction energy, in eV", "methods_and_checks": ["Plane-wave PAW DFT on slabs in the DFT code, with no zero-point terms. A learned potential proposed the structures, r²SCAN+rVV10 converged them, and any other method is a single point on those. This sort of step missed our check against measurements. Against 3 measured activation energies of hydrides' and HCl's sticking on Si(001) and Ge(001), with zero-point terms added and the lowest of our mechanisms for each, r²SCAN+rVV10 was off by 0.33 eV on average (98% of their mean size), and too low in each. On the same structures the error was 0.26 eV (77%) in HSE06-D3(BJ), 0.21 eV (62%) in rev-vdW-DF2, 0.19 eV (57%) in RPBE. An apparent activation energy of sticking is only a rough measure of the saddle's energy from the gas. RPBE has no dispersion term, so can put a state that dispersion binds, as it does a large adsorbed molecule, far too high. The methods' agreement is therefore also counted without it."], "members": [{"member": "Ge, at whichever two nearby dimer atoms give the lowest path (bare Ge and bare Ge)", "r²SCAN+rVV10": -2.57, "HSE06-D3(BJ)": -2.75, "rev-vdW-DF2": -2.43, "RPBE": -1.47}, {"member": "Si, at whichever two nearby dimer atoms give the lowest path (bare Si and bare Si)", "r²SCAN+rVV10": -3.57, "HSE06-D3(BJ)": -3.79, "rev-vdW-DF2": -3.46, "RPBE": -2.42}], "agreement": {"margin": 0.03, "all methods but RPBE": {"on_each_member's_sign": {"agree": 2, "disagree": 0}, "on_each_pair's_order": {"agree": 1, "disagree": 0}}, "all methods": {"on_each_member's_sign": {"agree": 2, "disagree": 0}, "on_each_pair's_order": {"agree": 1, "disagree": 0}}, "HSE06-D3(BJ) against r²SCAN+rVV10": {"on_each_member's_sign": {"agree": 2, "disagree": 0}, "on_each_pair's_order": {"agree": 1, "disagree": 0}, "mean_difference": -0.2, "mean_absolute_difference_as_percent_of_the_mean_size": 6.5, "mean_absolute_difference_in_changes_between_members_as_percent_of_their_mean_size": 4.0}, "rev-vdW-DF2 against r²SCAN+rVV10": {"on_each_member's_sign": {"agree": 2, "disagree": 0}, "on_each_pair's_order": {"agree": 1, "disagree": 0}, "mean_difference": 0.125, "mean_absolute_difference_as_percent_of_the_mean_size": 4.1, "mean_absolute_difference_in_changes_between_members_as_percent_of_their_mean_size": 3.0}, "RPBE against r²SCAN+rVV10": {"on_each_member's_sign": {"agree": 2, "disagree": 0}, "on_each_pair's_order": {"agree": 1, "disagree": 0}, "mean_difference": 1.12, "mean_absolute_difference_as_percent_of_the_mean_size": 36.6, "mean_absolute_difference_in_changes_between_members_as_percent_of_their_mean_size": 5.0}}}]}